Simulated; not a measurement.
{"formula": "La2Ir3AuSb4", "space_group": "P-4m2", "property": "electric field gradients and quadrupole couplings", "method": {"name": "r²SCAN", "program": "dft", "known_error": "These runs use's own PAW data, which differ from the ground state's."}, "notes": ["The gradients are for atoms at rest. Vzz is the tensor's principal value of largest size. A coupling is the size of eQVzz/h, for the isotope's tabulated quadrupole moment Q (Stone, IAEA, INDC(NDS)-0833, 2021). A site's number counts its element's sites in the structure's order.", "Spin–orbit coupling is left out, which can move the gradients at and beside Ir, Au and Sb. In our tests it moved some heavy elements' by next to nothing, and Bi's in Bi₂Se₃ by over half."], "structure": {"cell": {"a": 4.659, "c": 10.386}, "sites": [["La", "2g", 0, 0.5, 0.2478], ["Ir", "1a", 0, 0, 0], ["Ir", "2g", 0, 0.5, 0.6153], ["Au", "1b", 0.5, 0.5, 0], ["Sb", "1c", 0.5, 0.5, 0.5], ["Sb", "1d", 0, 0, 0.5], ["Sb", "2g", 0, 0.5, 0.8643]], "relaxed_in": "r²SCAN", "starting_structure": "a calculated one from the Alexandria database"}, "values": {"sites": {"La": {"Vzz_1e21_V_per_m2": -1.94, "asymmetry": 0.49, "isotope": "139La", "quadrupole_coupling_size_MHz": 9.65, "highest_NQR_line_MHz": 2.02}, "Ir1": {"Vzz_1e21_V_per_m2": -12.3, "asymmetry": 0.0, "isotope": "191Ir", "quadrupole_coupling_size_MHz": 242, "highest_NQR_line_MHz": 121}, "Ir2": {"Vzz_1e21_V_per_m2": -7.64, "asymmetry": 0.06, "isotope": "191Ir", "quadrupole_coupling_size_MHz": 151, "highest_NQR_line_MHz": 75.4}, "Au": {"Vzz_1e21_V_per_m2": -9.79, "asymmetry": 0.0, "Vzz_axis": "along c", "isotope": "197Au", "quadrupole_coupling_size_MHz": 130, "highest_NQR_line_MHz": 64.8}, "Sb1": {"Vzz_1e21_V_per_m2": -9.27, "asymmetry": 0.0, "isotope": "121Sb", "quadrupole_coupling_size_MHz": 122, "highest_NQR_line_MHz": 36.5}, "Sb2": {"Vzz_1e21_V_per_m2": -10.4, "asymmetry": 0.0, "isotope": "121Sb", "quadrupole_coupling_size_MHz": 136, "highest_NQR_line_MHz": 40.8}, "Sb3": {"Vzz_1e21_V_per_m2": 7.91, "asymmetry": 0.25, "isotope": "121Sb", "quadrupole_coupling_size_MHz": 104, "highest_NQR_line_MHz": 30.8}}}, "ground_state": {"method": "r²SCAN", "program": "dft", "energy_above_hull_meV_per_atom": 60, "magnetic_order": "none"}, "notes_on_the_results": {"notes": ["By Löwdin's projections in the DFT code, Au's d orbitals hold 9.64 electrons, and dxy + dx²−y² − (dxz + dyz)/2 − dz² is +0.02, with z along the axis of Vzz. These counts move charge from anions to cations, so they compare only between sites with like neighbours, and to about 0.03 electron. A positive imbalance makes Vzz more positive, but uneven p orbitals, which aren't counted, often outweigh it.", "The gradient at Au is less sure than the known error says. Those of linear gold(I) were 11 to 38% too small, and those of square-planar gold(III) up to 1.9 mm/s off, most of all where the measured one is near zero.", "The gradient at Ir1 and Ir2 is less sure than the known error says.", "At La, Ir1, Ir2, Sb1, Sb2 and Sb3, a coarser mesh of k-points may change the gradient by up to a quarter, or by 0.04 × 10²¹ V/m² where it is small."]}, "run_times": {"this_property": ["r²SCAN single point with electric field gradients (10 atoms, 1,800 k-points): 76 s on 4 vCPUs (AMD EPYC).", "r²SCAN single point with electric field gradients on a coarser k-mesh as a check (10 atoms, 784 k-points): 96 s on 4 vCPUs (Intel Xeon).", "r²SCAN single point (10 atoms, 384 k-points): 34 s on 4 vCPUs (AMD EPYC).", "Together these used 14 vCPU-minutes."]}}